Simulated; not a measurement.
{"formula": "Gd3Ga5O12", "space_group": "Ia-3d", "property": "infrared spectrum", "method": {"name": "r²SCAN, from the harmonic vibrations at Γ and the Born charges, with those charges from Berry phases, and with the electronic permittivity in HSE06", "program": "dft", "known_error": "In our tests of r²SCAN on 200 measured infrared and Raman lines of 41 crystals, half of the frequencies were within 1.6% and nine in ten within 7%, soft ones worst, but no intensity was compared with a measurement; none of those tests was on a magnet."}, "notes": ["In our tests HSE06's electronic permittivity was 5% below the measured one in MnO, and 7 to 25% below PBEsol+U's in four oxides.", "By symmetry, the optical modes are 3A1g + 8Eg + 14T2g, seen in Raman spectra alone; 17T1u, seen in infrared spectra alone; and 5A1u + 5A2g + 5A2u + 10Eu + 14T1g + 16T2u, seen in neither.", "Only a few kinds of bond are examined in naming a mode's motion, so it may also stretch others.", "The magnetic order has less symmetry than the atoms, and the modes are averaged over its domains, so any splitting that it causes is left out.", "The lines are at their harmonic, transverse frequencies. Stability away from Γ wasn't calculated. Intensities are areas, averaged over directions and for a mole of the formula as it's written. A relative one has the largest as 100, and is null where symmetry forbids the line. Only the main shares of the kinetic energy are given.", "The remaining notes are on the crystal's structure and ground state.", "The gap in r²SCAN is typically 20 to 30% too narrow, by our tests.", "r²SCAN can choose the wrong magnetic order, or give one to a crystal that really has none."], "caution": "The crystal's structure or ground state is in some doubt; see the notes after the results.", "values": {"infrared_active_lines": 17, "strongest_line_cm-1": 308, "its_intensity_km_per_mol": 4667, "total_intensity_km_per_mol": 13843, "highest_polar_longitudinal_frequency_cm-1": 707, "lines": [{"frequency_cm-1": 84, "symmetry": "T1u", "relative_intensity": 0, "raman_active": false, "kinetic_energy": "Gd 82%"}, {"frequency_cm-1": 91, "symmetry": "T2u", "relative_intensity": null, "raman_active": false, "kinetic_energy": "Gd 79%, Ga 17%"}, {"frequency_cm-1": 100, "symmetry": "T1g", "relative_intensity": null, "raman_active": false, "kinetic_energy": "Gd 95%"}, {"frequency_cm-1": 101, "symmetry": "T2g", "relative_intensity": null, "raman_active": true, "kinetic_energy": "Gd 88%"}, {"frequency_cm-1": 104, "symmetry": "T1g", "relative_intensity": null, "raman_active": false, "kinetic_energy": "Gd 89%"}, {"frequency_cm-1": 108, "symmetry": "T1u", "relative_intensity": 3, "raman_active": false, "kinetic_energy": "Ga 64%, Gd 21%, O 15%"}, {"frequency_cm-1": 110, "symmetry": "Eg", "relative_intensity": null, "raman_active": true, "kinetic_energy": "Gd 69%, Ga 22%"}, {"frequency_cm-1": 115, "symmetry": "T1u", "relative_intensity": 1, "raman_active": false, "kinetic_energy": "Gd 72%, Ga 22%"}, {"frequency_cm-1": 117, "symmetry": "A2g", "relative_intensity": null, "raman_active": false, "kinetic_energy": "Gd 78%"}, {"frequency_cm-1": 117, "symmetry": "A2u", "relative_intensity": null, "raman_active": false, "kinetic_energy": "Gd 66%, Ga 19%"}, {"frequency_cm-1": 125, "symmetry": "T2u", "relative_intensity": null, "raman_active": false, "kinetic_energy": "Ga 46%, Gd 46%"}, {"frequency_cm-1": 139, "symmetry": "Eu", "relative_intensity": null, "raman_active": false, "kinetic_energy": "Gd 50%, Ga 41%"}, {"frequency_cm-1": 140, "symmetry": "T2u", "relative_intensity": null, "raman_active": false, "kinetic_energy": "Ga 52%, Gd 41%"}, {"frequency_cm-1": 143, "symmetry": "T1u", "relative_intensity": 1, "raman_active": false, "kinetic_energy": "Ga 62%, Gd 27%"}, {"frequency_cm-1": 146, "symmetry": "T1g", "relative_intensity": null, "raman_active": false, "kinetic_energy": "Ga 49%, Gd 38%"}, {"frequency_cm-1": 153, "symmetry": "T2g", "relative_intensity": null, "raman_active": true, "kinetic_energy": "Gd 83%"}, {"frequency_cm-1": 160, "symmetry": "T2u", "relative_intensity": null, "raman_active": false, "kinetic_energy": "Ga 87%"}, {"frequency_cm-1": 163, "symmetry": "Eu", "relative_intensity": null, "raman_active": false, "kinetic_energy": "Ga 63%, Gd 28%"}, {"frequency_cm-1": 167, "symmetry": "T2g", "relative_intensity": null, "raman_active": true, "kinetic_energy": "Ga 59%, O 24%, Gd 17%"}, {"frequency_cm-1": 178, "symmetry": "T2g", "relative_intensity": null, "raman_active": true, "kinetic_energy": "Ga 72%, O 23%"}, {"frequency_cm-1": 179, "symmetry": "T1g", "relative_intensity": null, "raman_active": false, "kinetic_energy": "Gd 49%, Ga 41%"}, {"frequency_cm-1": 189, "symmetry": "T1g", "relative_intensity": null, "raman_active": false, "kinetic_energy": "Ga 64%, Gd 20%, O 16%"}, {"frequency_cm-1": 194, "symmetry": "T1u", "relative_intensity": 0, "raman_active": false, "kinetic_energy": "Ga 85%"}, {"frequency_cm-1": 212, "symmetry": "A1u", "relative_intensity": null, "raman_active": false, "kinetic_energy": "Ga 88%"}, {"frequency_cm-1": 214, "symmetry": "A2u", "relative_intensity": null, "raman_active": false, "kinetic_energy": "O 43%, Ga 28%, Gd 28%"}, {"frequency_cm-1": 221, "symmetry": "T1u", "relative_intensity": 10, "raman_active": false, "kinetic_energy": "Ga 55%, O 29%, Gd 17%"}, {"frequency_cm-1": 222, "symmetry": "Eu", "relative_intensity": null, "raman_active": false, "kinetic_energy": "Ga 70%, Gd 17%"}, {"frequency_cm-1": 224, "symmetry": "T2u", "relative_intensity": null, "raman_active": false, "kinetic_energy": "Ga 72%, O 18%"}, {"frequency_cm-1": 231, "symmetry": "T2u", "relative_intensity": null, "raman_active": false, "kinetic_energy": "Ga 64%, O 28%"}, {"frequency_cm-1": 236, "symmetry": "T2g", "relative_intensity": null, "raman_active": true, "kinetic_energy": "Ga 57%, O 40%"}, {"frequency_cm-1": 248, "symmetry": "T1u", "relative_intensity": 8, "raman_active": false, "kinetic_energy": "Ga 85%"}, {"frequency_cm-1": 252, "symmetry": "T2u", "relative_intensity": null, "raman_active": false, "kinetic_energy": "Ga 78%"}, {"frequency_cm-1": 254, "symmetry": "A1u", "relative_intensity": null, "raman_active": false, "kinetic_energy": "Ga 79%, O 21%"}, {"frequency_cm-1": 255, "symmetry": "Eg", "relative_intensity": null, "raman_active": true, "kinetic_energy": "Ga 45%, Gd 28%, O 26%"}, {"frequency_cm-1": 268, "symmetry": "A2g", "relative_intensity": null, "raman_active": false, "kinetic_energy": "Ga 58%, O 21%, Gd 21%"}, {"frequency_cm-1": 269, "symmetry": "T2g", "relative_intensity": null, "raman_active": true, "kinetic_energy": "O 77%, Ga 20%"}, {"frequency_cm-1": 269, "symmetry": "Eu", "relative_intensity": null, "raman_active": false, "kinetic_energy": "Ga 82%, O 17%"}, {"frequency_cm-1": 281, "symmetry": "T1g", "relative_intensity": null, "raman_active": false, "kinetic_energy": "O 98%"}, {"frequency_cm-1": 284, "symmetry": "T1u", "relative_intensity": 0, "raman_active": false, "kinetic_energy": "Ga 50%, O 36%"}, {"frequency_cm-1": 296, "symmetry": "Eg", "relative_intensity": null, "raman_active": true, "kinetic_energy": "O 100%"}, {"frequency_cm-1": 307, "symmetry": "A2g", "relative_intensity": null, "raman_active": false, "kinetic_energy": "O 87%"}, {"frequency_cm-1": 308, "symmetry": "T1g", "relative_intensity": null, "raman_active": false, "kinetic_energy": "O 90%"}, {"frequency_cm-1": 308, "symmetry": "T1u", "relative_intensity": 100, "raman_active": false, "kinetic_energy": "O 69%, Ga 22%"}, {"frequency_cm-1": 316, "symmetry": "A2u", "relative_intensity": null, "raman_active": false, "kinetic_energy": "O 57%, Ga 39%", "motion": "stretches Ga–O"}, {"frequency_cm-1": 323, "symmetry": "T2u", "relative_intensity": null, "raman_active": false, "kinetic_energy": "O 90%"}, {"frequency_cm-1": 324, "symmetry": "T1u", "relative_intensity": 6, "raman_active": false, "kinetic_energy": "O 90%"}, {"frequency_cm-1": 331, "symmetry": "Eu", "relative_intensity": null, "raman_active": false, "kinetic_energy": "O 93%"}, {"frequency_cm-1": 331, "symmetry": "T1g", "relative_intensity": null, "raman_active": false, "kinetic_energy": "O 96%"}, {"frequency_cm-1": 334, "symmetry": "T2u", "relative_intensity": null, "raman_active": false, "kinetic_energy": "O 81%, Ga 18%"}, {"frequency_cm-1": 345, "symmetry": "A2u", "relative_intensity": null, "raman_active": false, "kinetic_energy": "O 86%"}, {"frequency_cm-1": 346, "symmetry": "T2g", "relative_intensity": null, "raman_active": true, "kinetic_energy": "O 84%, Ga 16%"}, {"frequency_cm-1": 348, "symmetry": "A1g", "relative_intensity": null, "raman_active": true, "kinetic_energy": "O 100%"}, {"frequency_cm-1": 349, "symmetry": "Eg", "relative_intensity": null, "raman_active": true, "kinetic_energy": "O 96%"}, {"frequency_cm-1": 360, "symmetry": "T1u", "relative_intensity": 68, "raman_active": false, "kinetic_energy": "O 68%, Ga 31%", "motion": "stretches Ga–O"}, {"frequency_cm-1": 363, "symmetry": "T1g", "relative_intensity": null, "raman_active": false, "kinetic_energy": "O 96%"}, {"frequency_cm-1": 367, "symmetry": "T1u", "relative_intensity": 20, "raman_active": false, "kinetic_energy": "O 81%, Ga 19%"}, {"frequency_cm-1": 368, "symmetry": "T2u", "relative_intensity": null, "raman_active": false, "kinetic_energy": "O 85%"}, {"frequency_cm-1": 376, "symmetry": "T2g", "relative_intensity": null, "raman_active": true, "kinetic_energy": "O 96%"}, {"frequency_cm-1": 386, "symmetry": "A1u", "relative_intensity": null, "raman_active": false, "kinetic_energy": "O 95%"}, {"frequency_cm-1": 393, "symmetry": "Eu", "relative_intensity": null, "raman_active": false, "kinetic_energy": "O 94%"}, {"frequency_cm-1": 394, "symmetry": "T1g", "relative_intensity": null, "raman_active": false, "kinetic_energy": "O 98%"}, {"frequency_cm-1": 405, "symmetry": "T2g", "relative_intensity": null, "raman_active": true, "kinetic_energy": "O 95%"}, {"frequency_cm-1": 411, "symmetry": "Eg", "relative_intensity": null, "raman_active": true, "kinetic_energy": "O 84%, Ga 16%"}, {"frequency_cm-1": 413, "symmetry": "T1u", "relative_intensity": 0, "raman_active": false, "kinetic_energy": "O 93%"}, {"frequency_cm-1": 441, "symmetry": "A2g", "relative_intensity": null, "raman_active": false, "kinetic_energy": "O 94%"}, {"frequency_cm-1": 460, "symmetry": "Eu", "relative_intensity": null, "raman_active": false, "kinetic_energy": "O 94%"}, {"frequency_cm-1": 462, "symmetry": "T1u", "relative_intensity": 2, "raman_active": false, "kinetic_energy": "O 89%"}, {"frequency_cm-1": 462, "symmetry": "T2u", "relative_intensity": null, "raman_active": false, "kinetic_energy": "O 98%"}, {"frequency_cm-1": 470, "symmetry": "T2u", "relative_intensity": null, "raman_active": false, "kinetic_energy": "O 90%"}, {"frequency_cm-1": 480, "symmetry": "Eg", "relative_intensity": null, "raman_active": true, "kinetic_energy": "O 99%"}, {"frequency_cm-1": 481, "symmetry": "T1g", "relative_intensity": null, "raman_active": false, "kinetic_energy": "O 96%"}, {"frequency_cm-1": 486, "symmetry": "T2g", "relative_intensity": null, "raman_active": true, "kinetic_energy": "O 98%"}, {"frequency_cm-1": 498, "symmetry": "T2u", "relative_intensity": null, "raman_active": false, "kinetic_energy": "O 93%"}, {"frequency_cm-1": 503, "symmetry": "T2g", "relative_intensity": null, "raman_active": true, "kinetic_energy": "O 89%", "motion": "stretches Ga–O"}, {"frequency_cm-1": 506, "symmetry": "Eu", "relative_intensity": null, "raman_active": false, "kinetic_energy": "O 88%"}, {"frequency_cm-1": 522, "symmetry": "A1g", "relative_intensity": null, "raman_active": true, "kinetic_energy": "O 100%"}, {"frequency_cm-1": 545, "symmetry": "A1u", "relative_intensity": null, "raman_active": false, "kinetic_energy": "O 85%", "motion": "stretches Ga–O"}, {"frequency_cm-1": 561, "symmetry": "T1g", "relative_intensity": null, "raman_active": false, "kinetic_energy": "O 88%", "motion": "stretches Ga–O"}, {"frequency_cm-1": 576, "symmetry": "T1u", "relative_intensity": 37, "raman_active": false, "kinetic_energy": "O 89%", "motion": "stretches Ga–O"}, {"frequency_cm-1": 582, "symmetry": "T2g", "relative_intensity": null, "raman_active": true, "kinetic_energy": "O 89%", "motion": "stretches Ga–O"}, {"frequency_cm-1": 587, "symmetry": "T2u", "relative_intensity": null, "raman_active": false, "kinetic_energy": "O 89%", "motion": "stretches Ga–O"}, {"frequency_cm-1": 596, "symmetry": "T2g", "relative_intensity": null, "raman_active": true, "kinetic_energy": "O 89%", "motion": "stretches Ga–O"}, {"frequency_cm-1": 608, "symmetry": "T1u", "relative_intensity": 36, "raman_active": false, "kinetic_energy": "O 89%", "motion": "stretches Ga–O"}, {"frequency_cm-1": 623, "symmetry": "Eg", "relative_intensity": null, "raman_active": true, "kinetic_energy": "O 86%", "motion": "stretches Ga–O"}, {"frequency_cm-1": 628, "symmetry": "Eu", "relative_intensity": null, "raman_active": false, "kinetic_energy": "O 87%", "motion": "stretches Ga–O"}, {"frequency_cm-1": 643, "symmetry": "T2u", "relative_intensity": null, "raman_active": false, "kinetic_energy": "O 90%", "motion": "stretches Ga–O"}, {"frequency_cm-1": 654, "symmetry": "T1g", "relative_intensity": null, "raman_active": false, "kinetic_energy": "O 93%", "motion": "stretches Ga–O"}, {"frequency_cm-1": 671, "symmetry": "T1u", "relative_intensity": 3, "raman_active": false, "kinetic_energy": "O 90%", "motion": "stretches Ga–O"}, {"frequency_cm-1": 674, "symmetry": "Eg", "relative_intensity": null, "raman_active": true, "kinetic_energy": "O 100%", "motion": "stretches Ga–O"}, {"frequency_cm-1": 692, "symmetry": "Eu", "relative_intensity": null, "raman_active": false, "kinetic_energy": "O 97%", "motion": "stretches Ga–O"}, {"frequency_cm-1": 711, "symmetry": "T2u", "relative_intensity": null, "raman_active": false, "kinetic_energy": "O 97%", "motion": "stretches Ga–O"}, {"frequency_cm-1": 711, "symmetry": "T1g", "relative_intensity": null, "raman_active": false, "kinetic_energy": "O 98%", "motion": "stretches Ga–O"}, {"frequency_cm-1": 713, "symmetry": "A2u", "relative_intensity": null, "raman_active": false, "kinetic_energy": "O 99%", "motion": "stretches Ga–O"}, {"frequency_cm-1": 721, "symmetry": "A1u", "relative_intensity": null, "raman_active": false, "kinetic_energy": "O 87%", "motion": "stretches Ga–O"}, {"frequency_cm-1": 730, "symmetry": "A2g", "relative_intensity": null, "raman_active": false, "kinetic_energy": "O 90%", "motion": "stretches Ga–O"}, {"frequency_cm-1": 733, "symmetry": "T2g", "relative_intensity": null, "raman_active": true, "kinetic_energy": "O 90%", "motion": "stretches Ga–O"}, {"frequency_cm-1": 734, "symmetry": "A1g", "relative_intensity": null, "raman_active": true, "kinetic_energy": "O 100%", "motion": "stretches Ga–O"}]}, "structure": {"cell": {"a": 12.376}, "sites": [["Gd", "24c", 0.125, 0, 0.25], ["Ga", "16a", 0, 0, 0], ["Ga", "24d", 0.375, 0, 0.25], ["O", "96h", 0.0286, 0.0539, 0.6493]], "relaxed_in": "r²SCAN", "starting_structure": "a measured one from the Crystallography Open Database"}, "ground_state": {"method": "r²SCAN", "program": "dft", "energy_above_hull_meV_per_atom": 0, "magnetic_order": "antiferromagnetic", "kind_of_order_is_decided_in_this_method": false}, "notes_on_the_results": {"notes": ["The Born charges, as means over directions and each element's atoms, are 3.88 for Gd, 3.03 for Ga and −2.23 for O. A flat surface's strongest phonon polariton, at which the permittivity is −1, lies at 684 cm⁻¹.", "The remaining notes are on the crystal's structure and ground state.", "The magnetic order is undecided, since the lowest states are too close to rank with confidence.", "The gap depends on the order: in r²SCAN and on the same k-points, another state, with a net moment of 7.0 μB per formula unit, has a gap that is 0.07 eV narrower."]}, "run_times": {"this_property": ["r²SCAN finite-difference Γ-point phonons with their ground state (80 atoms, 3×3×3 k-mesh, spin-polarised): 24 min on one H100 GPU.", "r²SCAN single point with Berry-phase polarisation, 62 runs (80 atoms, 3×3×3 k-mesh, spin-polarised): 15 to 45 min each on 16 vCPUs (AMD EPYC), summing to 31 h.", "HSE06 single point (80 atoms, 2×2×2 k-mesh, spin-polarised): 3.6 min on 16 vCPUs (AMD EPYC).", "HSE06 DFPT permittivity and Born charges with their ground state (80 atoms, 2×2×2 k-mesh, spin-polarised): 2.1 h on 32 vCPUs (Intel Xeon).", "Together these used 563 vCPU-hours and 24 min of an H100."]}}